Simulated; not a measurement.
{"formula": "Sc3C2Sb", "space_group": "P6_3/mmc", "property": "plasma frequency and Fermi velocity", "method": {"name": "r²SCAN", "program": "The DFT code and BoltzTraP2 26.3.1", "known_error": "In our tests on 28 metals, its plasma frequencies missed the measured ones by 13% in the median and were mostly too high, most of all in the magnets Fe and FeSn, at 1.7 and 2.6 times the measured."}, "notes": ["BoltzTraP2 interpolated the bands from 588 irreducible k-points. The sums over the Fermi surface are at 300 K, without spin–orbit coupling. The plasma frequency is Drude's, unscreened. All electrons are taken to have one mean free path λ, which isn't calculated. Correlations that make electrons heavier are left out.", "These are the figures of the magnetic order that is given, and can change much with that order."], "caution": "The crystal's structure or ground state is in some doubt; see the notes after the results.", "values": {"plasma_frequency_eV": 4.48, "rms_fermi_velocity_1e5_m_per_s": 4.57, "resistivity_times_mean_free_path_1e-16_ohm_m2": 19.0, "lowest_plasma_frequency_eV": 0.6, "highest_plasma_frequency_eV": 5.47, "resistivity_times_mean_free_path_along_best_axis_1e-16_ohm_m2": 13.0, "resistivity_times_mean_free_path_along_worst_axis_1e-16_ohm_m2": 288, "spin_polarisation_of_current_percent": 0}, "structure": {"cell": {"a": 3.362, "c": 20.321}, "sites": [["Sc", "2a", 0, 0, 0], ["Sc", "4f", "1/3", "2/3", 0.1235], ["C", "4f", "1/3", "2/3", 0.5708], ["Sb", "2b", 0, 0, 0.25]], "relaxed_in": "r²SCAN", "starting_structure": "a calculated one from the Open Quantum Materials Database"}, "ground_state": {"method": "r²SCAN", "program": "dft", "energy_above_hull_meV_per_atom": 64, "magnetic_order": "ferromagnetic", "kind_of_order_is_decided_in_this_method": false}, "notes_on_the_results": {"notes": ["The plasma frequency is 5.47 eV in the ab plane and 0.60 along c, with a root mean square of 4.48.", "The resistivity times λ is 13.0 × 10⁻¹⁶ Ω m² in the ab plane and 288 along c, with a harmonic mean of 19.0.", "The mean plasma frequency is 3.17 eV for the majority spin and 3.16 eV for the minority spin, which add in squares. In these sums the two spins have 0.12 and 0.49 states per eV and atom, with root-mean-square velocities of 7.18 and 3.61 × 10⁵ m/s. With one relaxation time, the current's spin polarisation is 0%.", "The remaining notes are on the crystal's structure and ground state.", "The magnetic order is undecided, since no order with opposed spins was tried. DFT often gives a metal weak moments that the real one lacks, so this one's may not be real."]}, "run_times": {"this_property": ["r²SCAN single point with band energies, 7 runs (12 atoms, 675 k-points, spin-polarised): from 16 s (bands at 48 k-points) to 54 s (bands at 588 k-points) on 16 vCPUs (AMD EPYC), summing to 3.4 min.", "BoltzTraP2, band interpolation and Boltzmann transport, 4 runs (12 atoms, 18 bands): from 22 s (48 irreducible k-points) to 37 s (588 irreducible k-points) on 4 vCPUs (AMD EPYC), summing to 2.0 min.", "Together these used 62 vCPU-minutes."]}}